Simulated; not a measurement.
{"formula": "CaAgBi", "space_group": "P6_3/mmc", "property": "phonon spectrum", "method": {"name": "harmonic phonons by finite displacements in r²SCAN+rVV10", "program": "Our DFT code for the forces and phonopy 4.13 for the interpolation, with our own scripts for the force constants and sums", "known_error": "In our tests of r²SCAN, 11 of 136 crystals with a measured structure had an imaginary mode, and in 7 crystals whose lowest mode was at 20i to 73i cm⁻¹, VASP's lay within 9 cm⁻¹ of it."}, "notes": ["The force constants are from frozen waves at 8 distinct wavevectors, on a superlattice that is at least 15 Å across.", "The electrons are smeared by 0.15 eV, which weakens any anomaly that comes from the Fermi surface.", "The zone's boundary is listed only where a wave doubles the cell.", "In a metal an imaginary mode can depend on the functional: in our test on a compound without moments, one of about 70i cm⁻¹ in r²SCAN was a real 75 in PBEsol.", "The k-points can move a metal's low modes far: in our tests a denser mesh raised one by half in one metal, and made a large imaginary one real in another.", "The dispersion's lines are in the reciprocal axes of the conventional cell, and run from Γ up to the wave that doubles the primitive cell. A point with * is interpolated, which is least sure for the lowest branches, and can make a real mode imaginary.", "A negative frequency is an imaginary one.", "The vibrations are calculated without spin–orbit coupling, which can shift them with such heavy atoms.", "The remaining notes are on the crystal's structure and ground state.", "A real form can lie above another if it is made at high pressure or temperature. DFT can also misrank two forms, as r²SCAN puts rutile above anatase, and hcp Co above bcc."], "caution": "Some of these results are doubtful; see the notes after them.", "values": {"has_imaginary_modes": true, "most_imaginary_frequency_cm-1": -57, "most_imaginary_at": "Γ", "highest_frequency_cm-1": 207, "optical_frequencies_at_gamma_cm-1": [-57, -10, 47, 47, 57, 115, 115, 125, 125, 129, 146, 146, 148, 148, 207], "frequencies_at_zone_boundary_cm-1": {"A": [-32, -32, 32, 32, 32, 32, 44, 44, 121, 121, 121, 121, 147, 147, 147, 147, 176, 176], "M": [-27, -24, 38, 38, 38, 46, 92, 100, 110, 116, 122, 125, 125, 134, 152, 153, 159, 172], "L": [-19, -19, 35, 35, 39, 39, 93, 93, 113, 113, 126, 126, 138, 138, 153, 153, 156, 156]}, "dispersion_cm-1": {"(ζ, 0, 0)": {"ζ = 0": [-57, -10, 0, 0, 0, 47, 47, 57, 115, 115, 125, 125, 129, 146, 146, 148, 148, 207], "ζ = 1/8*": [-54, -3, 16, 19, 37, 49, 53, 55, 116, 117, 123, 128, 128, 146, 147, 151, 151, 197], "ζ = 1/4*": [-46, 10, 31, 32, 44, 48, 68, 71, 116, 118, 120, 126, 129, 144, 150, 156, 158, 179], "ζ = 3/8*": [-36, -12, 37, 38, 43, 43, 86, 90, 113, 116, 122, 125, 128, 136, 151, 157, 159, 173], "ζ = 1/2": [-27, -24, 38, 38, 38, 46, 92, 100, 110, 116, 122, 125, 125, 134, 152, 153, 159, 172]}, "(ζ, ζ, 0)": {"ζ = 0": [-57, -10, 0, 0, 0, 47, 47, 57, 115, 115, 125, 125, 129, 146, 146, 148, 148, 207], "ζ = 1/6": [-43, 9, 34, 37, 43, 49, 75, 75, 114, 117, 121, 125, 132, 145, 149, 150, 164, 175], "ζ = 1/4*": [-31, -18, 41, 42, 42, 48, 93, 96, 110, 119, 123, 123, 129, 143, 143, 147, 163, 171], "ζ = 1/3": [-24, -24, 43, 43, 43, 49, 103, 103, 117, 117, 122, 122, 122, 142, 143, 143, 158, 172], "ζ = 1/2": [-27, -24, 38, 38, 38, 46, 92, 100, 110, 116, 122, 125, 125, 134, 152, 153, 159, 172]}, "(0, 0, ζ)": {"ζ = 0": [-57, -10, 0, 0, 0, 47, 47, 57, 115, 115, 125, 125, 129, 146, 146, 148, 148, 207], "ζ = 1/8*": [-55, -12, 9, 9, 14, 46, 46, 56, 116, 116, 125, 125, 133, 146, 146, 148, 148, 205], "ζ = 1/4*": [-49, -16, 17, 17, 26, 43, 43, 54, 117, 117, 124, 124, 145, 147, 147, 148, 148, 199], "ζ = 3/8*": [-41, -24, 25, 25, 36, 39, 39, 50, 119, 119, 122, 122, 147, 147, 148, 148, 160, 189], "ζ = 1/2": [-32, -32, 32, 32, 32, 32, 44, 44, 121, 121, 121, 121, 147, 147, 147, 147, 176, 176]}}, "density_of_states": {"bin_width_cm-1": 20, "percent_of_modes": [1, 11, 12, 3, 7, 12, 17, 21, 6, 1, 0], "percent_imaginary": 10.6}, "mean_frequency_cm-1": null, "zero_point_energy_meV_per_atom": null, "vibrational_entropy_J_per_K_mol_atoms": null, "isochoric_heat_capacity_J_per_K_mol_atoms": null}, "structure": {"cell": {"a": 4.82, "c": 7.96}, "sites": [["Ca", "2a", 0, 0, 0], ["Ag", "2c", "1/3", "2/3", 0.25], ["Bi", "2d", "1/3", "2/3", 0.75]], "relaxed_in": "r²SCAN+rVV10", "starting_structure": "a calculated one from the Materials Project"}, "ground_state": {"method": "r²SCAN+rVV10", "program": "our DFT code", "energy_above_hull_meV_per_atom": 44, "magnetic_order": "none"}, "notes_on_the_results": {"notes": ["The imaginary modes weren't calculated again with more k-points, although too few can make one where the bands are steep.", "There are imaginary modes at 8 of the 8 wavevectors that were calculated. The lowest calculated mode is 57i cm⁻¹ at Γ. It has 65% of its kinetic energy on Ag and 35% on Bi, and moves the atoms mostly along c. Ag moves furthest. So the crystal, as calculated, would distort at 0 K, unless zero-point motion prevents it. Heat can make such a structure stable, which harmonic phonons can't show.", "The sums over the modes don't count as values, since they need every mode to be real. With every imaginary mode, which is 10.6% of all, taken as a real one of the same size, the sums over the zone give a mean frequency of 97 cm⁻¹, a zero-point energy of 18.1 meV per atom, and at 298 K an entropy of 49.1 and a heat capacity of 24.4 J/(K·mol of atoms). The lowest gap in the spectrum runs from 103 to 110 cm⁻¹.", "It's calculated as a metal, without LO–TO splitting, so if the real crystal has a gap, the top of each band of modes may be too low.", "The remaining notes are on the crystal's structure and ground state.", "The crystal lies 44 meV per atom above another structure of this formula, one from the Materials Project in space group P6_3mc.", "The ground state's bands, in r²SCAN+rVV10, touch or overlap only slightly, and that functional can close a real gap.", "Spin–orbit coupling takes the ground state's density of states at the Fermi level from 0.04 to 0.08 per eV per atom."]}, "run_times": {"this_property": ["Our DFT code, r²SCAN+rVV10 single point (6 atoms, 864 k-points): 13 s on 4 vCPUs (AMD EPYC).", "Our DFT code, r²SCAN+rVV10 single point, 26 runs: from 21 s (6 atoms, 864 k-points) to 8.7 min (36 atoms, 144 k-points) on 16 vCPUs, summing to 60 min.", "phonopy, phonon spectrum and thermal properties from given force constants (6 atoms): 2 s on 4 vCPUs (Intel Xeon).", "phonopy, phonon density of states from given force constants (6 atoms): 1 s on 4 vCPUs (Intel Xeon).", "phonopy, phonon dispersion from given force constants (6 atoms): 1 s on 4 vCPUs (Intel Xeon).", "Together these used 16 vCPU-hours."]}}